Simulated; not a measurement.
{"series": "on α-cristobalite SiO₂(101) with 4.9 single silanols per nm²: first Si(nPr)(OMe)₃ binds at O–H and loses OMe as MeOH; and in this step H₂O replaces the grafted group's L with OH, releasing HL", "what_changes": "which ligand L reacts", "about": "These values are gathered from the members' own records, and the series may have further members that aren't given here. A pair of members is compared in the methods that have both. The methods disagree on it if two put it in opposite orders, each by more than any stated margin, and it's otherwise too close to tell if one is within that margin. Signs are counted likewise. A percentage is null where the mean size is within the margin. Agreement between methods doesn't show that they're right.", "quantities": [{"quantity": "the barrier from the lowest earlier minimum on the surface to the saddle, in eV", "methods_and_checks": ["Plane-wave PAW DFT on slabs in the DFT code, with no zero-point terms. A learned potential proposed the structures, r²SCAN+rVV10 converged them, and any other method is a single point on those. This sort of step missed our check against measurements. Against 4 measured apparent activation energies, of silanes with silica's OH and of water with Al–CH₃, with zero-point terms added, r²SCAN+rVV10 was off by 0.27 eV on average (31% of their mean size), and too low in 2. On the same structures the error was 0.26 eV (30%) in HSE06-D3(BJ), 0.28 eV (33%) in rev-vdW-DF2, 0.48 eV (56%) in RPBE. Of 5 differences over 0.3 eV between those cases, r²SCAN+rVV10 had the right sign in 3, and was off by 0.45 eV (55%) on average. One reference was measured in supercritical CO₂, and one is our slope through two measured rates. No barrier of a metal precursor, or on a nitride, was checked. As a rough test of energies, one molecule's ligand exchanges in r²SCAN+rVV10 released this share of a whole cycle's measured heat, which includes the film's condensation: 72% for Al₂O₃. RPBE has no dispersion term, so can put a state that dispersion binds, as it does a large adsorbed molecule, far too high. The methods' agreement is therefore also counted without it. A value “on a cluster” is a hybrid's on the slab, corrected to the named method on a cluster that is cut from it, and so isn't independent of that hybrid's."], "members": [{"member": "OMe", "note": "Its own record lists a doubt.", "r²SCAN+rVV10": 1.3, "CCSD(T) on a cluster": 1.54, "HSE06-D3(BJ)": 1.46, "rev-vdW-DF2": 1.32, "RPBE": 1.59, "ωB97M-V": 1.49}, {"member": "nPr", "note": "Its own record lists a doubt.", "r²SCAN+rVV10": 2.42, "CCSD(T) on a cluster": 2.66, "HSE06-D3(BJ)": 2.55, "rev-vdW-DF2": 2.4, "RPBE": 2.43, "ωB97M-V": 2.58}], "agreement": {"margin": 0.03, "all methods but CCSD(T) on a cluster and RPBE": {"on_each_member's_sign": {"agree": 2, "disagree": 0}, "on_each_pair's_order": {"agree": 1, "disagree": 0}}, "all methods": {"on_each_member's_sign": {"agree": 2, "disagree": 0}, "on_each_pair's_order": {"agree": 1, "disagree": 0}}, "HSE06-D3(BJ) against r²SCAN+rVV10": {"on_each_member's_sign": {"agree": 2, "disagree": 0}, "on_each_pair's_order": {"agree": 1, "disagree": 0}, "mean_difference": 0.145, "mean_absolute_difference_as_percent_of_the_mean_size": 7.8, "mean_absolute_difference_in_changes_between_members_as_percent_of_their_mean_size": 2.7}, "rev-vdW-DF2 against r²SCAN+rVV10": {"on_each_member's_sign": {"agree": 2, "disagree": 0}, "on_each_pair's_order": {"agree": 1, "disagree": 0}, "mean_difference": 0.0, "mean_absolute_difference_as_percent_of_the_mean_size": 1.1, "mean_absolute_difference_in_changes_between_members_as_percent_of_their_mean_size": 3.6}, "ωB97M-V against r²SCAN+rVV10": {"on_each_member's_sign": {"agree": 2, "disagree": 0}, "on_each_pair's_order": {"agree": 1, "disagree": 0}, "mean_difference": 0.175, "mean_absolute_difference_as_percent_of_the_mean_size": 9.4, "mean_absolute_difference_in_changes_between_members_as_percent_of_their_mean_size": 2.7}, "CCSD(T) on a cluster against r²SCAN+rVV10": {"on_each_member's_sign": {"agree": 2, "disagree": 0}, "on_each_pair's_order": {"agree": 1, "disagree": 0}, "mean_difference": 0.24, "mean_absolute_difference_as_percent_of_the_mean_size": 12.9, "mean_absolute_difference_in_changes_between_members_as_percent_of_their_mean_size": 0.0}, "RPBE against r²SCAN+rVV10": {"on_each_member's_sign": {"agree": 2, "disagree": 0}, "on_each_pair's_order": {"agree": 1, "disagree": 0}, "mean_difference": 0.15, "mean_absolute_difference_as_percent_of_the_mean_size": 8.1, "mean_absolute_difference_in_changes_between_members_as_percent_of_their_mean_size": 25.0}}}, {"quantity": "the largest rise on the whole way from the reactants to the products, any desorption included, in eV", "methods_and_checks": ["Plane-wave PAW DFT on slabs in the DFT code, with no zero-point terms. A learned potential proposed the structures, r²SCAN+rVV10 converged them, and any other method is a single point on those. This sort of step missed our check against measurements. Against 4 measured apparent activation energies, of silanes with silica's OH and of water with Al–CH₃, with zero-point terms added, r²SCAN+rVV10 was off by 0.27 eV on average (31% of their mean size), and too low in 2. On the same structures the error was 0.26 eV (30%) in HSE06-D3(BJ), 0.28 eV (33%) in rev-vdW-DF2, 0.48 eV (56%) in RPBE. Of 5 differences over 0.3 eV between those cases, r²SCAN+rVV10 had the right sign in 3, and was off by 0.45 eV (55%) on average. One reference was measured in supercritical CO₂, and one is our slope through two measured rates. No barrier of a metal precursor, or on a nitride, was checked. As a rough test of energies, one molecule's ligand exchanges in r²SCAN+rVV10 released this share of a whole cycle's measured heat, which includes the film's condensation: 72% for Al₂O₃. RPBE has no dispersion term, so can put a state that dispersion binds, as it does a large adsorbed molecule, far too high. The methods' agreement is therefore also counted without it. A value “on a cluster” is a hybrid's on the slab, corrected to the named method on a cluster that is cut from it, and so isn't independent of that hybrid's."], "members": [{"member": "OMe", "note": "Its own record lists a doubt.", "r²SCAN+rVV10": 1.3, "CCSD(T) on a cluster": 1.54, "HSE06-D3(BJ)": 1.46, "rev-vdW-DF2": 1.32, "RPBE": 1.59, "ωB97M-V": 1.49}, {"member": "nPr", "note": "Its own record lists a doubt.", "r²SCAN+rVV10": 2.42, "CCSD(T) on a cluster": 2.66, "HSE06-D3(BJ)": 2.55, "rev-vdW-DF2": 2.4, "RPBE": 2.43, "ωB97M-V": 2.58}], "agreement": {"margin": 0.03, "all methods but CCSD(T) on a cluster and RPBE": {"on_each_member's_sign": {"agree": 2, "disagree": 0}, "on_each_pair's_order": {"agree": 1, "disagree": 0}}, "all methods": {"on_each_member's_sign": {"agree": 2, "disagree": 0}, "on_each_pair's_order": {"agree": 1, "disagree": 0}}, "HSE06-D3(BJ) against r²SCAN+rVV10": {"on_each_member's_sign": {"agree": 2, "disagree": 0}, "on_each_pair's_order": {"agree": 1, "disagree": 0}, "mean_difference": 0.145, "mean_absolute_difference_as_percent_of_the_mean_size": 7.8, "mean_absolute_difference_in_changes_between_members_as_percent_of_their_mean_size": 2.7}, "rev-vdW-DF2 against r²SCAN+rVV10": {"on_each_member's_sign": {"agree": 2, "disagree": 0}, "on_each_pair's_order": {"agree": 1, "disagree": 0}, "mean_difference": 0.0, "mean_absolute_difference_as_percent_of_the_mean_size": 1.1, "mean_absolute_difference_in_changes_between_members_as_percent_of_their_mean_size": 3.6}, "ωB97M-V against r²SCAN+rVV10": {"on_each_member's_sign": {"agree": 2, "disagree": 0}, "on_each_pair's_order": {"agree": 1, "disagree": 0}, "mean_difference": 0.175, "mean_absolute_difference_as_percent_of_the_mean_size": 9.4, "mean_absolute_difference_in_changes_between_members_as_percent_of_their_mean_size": 2.7}, "CCSD(T) on a cluster against r²SCAN+rVV10": {"on_each_member's_sign": {"agree": 2, "disagree": 0}, "on_each_pair's_order": {"agree": 1, "disagree": 0}, "mean_difference": 0.24, "mean_absolute_difference_as_percent_of_the_mean_size": 12.9, "mean_absolute_difference_in_changes_between_members_as_percent_of_their_mean_size": 0.0}, "RPBE against r²SCAN+rVV10": {"on_each_member's_sign": {"agree": 2, "disagree": 0}, "on_each_pair's_order": {"agree": 1, "disagree": 0}, "mean_difference": 0.15, "mean_absolute_difference_as_percent_of_the_mean_size": 8.1, "mean_absolute_difference_in_changes_between_members_as_percent_of_their_mean_size": 25.0}}}, {"quantity": "the saddle's energy from the gas, in eV", "methods_and_checks": ["Plane-wave PAW DFT on slabs in the DFT code, with no zero-point terms. A learned potential proposed the structures, r²SCAN+rVV10 converged them, and any other method is a single point on those. This sort of step missed our check against measurements. Against 4 measured apparent activation energies, of silanes with silica's OH and of water with Al–CH₃, with zero-point terms added, r²SCAN+rVV10 was off by 0.27 eV on average (31% of their mean size), and too low in 2. On the same structures the error was 0.26 eV (30%) in HSE06-D3(BJ), 0.28 eV (33%) in rev-vdW-DF2, 0.48 eV (56%) in RPBE. Of 5 differences over 0.3 eV between those cases, r²SCAN+rVV10 had the right sign in 3, and was off by 0.45 eV (55%) on average. One reference was measured in supercritical CO₂, and one is our slope through two measured rates. No barrier of a metal precursor, or on a nitride, was checked. As a rough test of energies, one molecule's ligand exchanges in r²SCAN+rVV10 released this share of a whole cycle's measured heat, which includes the film's condensation: 72% for Al₂O₃. RPBE has no dispersion term, so can put a state that dispersion binds, as it does a large adsorbed molecule, far too high. The methods' agreement is therefore also counted without it. A value “on a cluster” is a hybrid's on the slab, corrected to the named method on a cluster that is cut from it, and so isn't independent of that hybrid's."], "members": [{"member": "OMe", "note": "Its own record lists a doubt.", "r²SCAN+rVV10": 0.55, "CCSD(T) on a cluster": 0.88, "HSE06-D3(BJ)": 0.75, "rev-vdW-DF2": 0.62, "RPBE": 1.26, "ωB97M-V": 0.83}, {"member": "nPr", "note": "Its own record lists a doubt.", "r²SCAN+rVV10": 1.67, "CCSD(T) on a cluster": 2.01, "HSE06-D3(BJ)": 1.84, "rev-vdW-DF2": 1.71, "RPBE": 2.1, "ωB97M-V": 1.92}], "agreement": {"margin": 0.03, "all methods but CCSD(T) on a cluster and RPBE": {"on_each_member's_sign": {"agree": 2, "disagree": 0}, "on_each_pair's_order": {"agree": 1, "disagree": 0}}, "all methods": {"on_each_member's_sign": {"agree": 2, "disagree": 0}, "on_each_pair's_order": {"agree": 1, "disagree": 0}}, "HSE06-D3(BJ) against r²SCAN+rVV10": {"on_each_member's_sign": {"agree": 2, "disagree": 0}, "on_each_pair's_order": {"agree": 1, "disagree": 0}, "mean_difference": 0.185, "mean_absolute_difference_as_percent_of_the_mean_size": 16.7, "mean_absolute_difference_in_changes_between_members_as_percent_of_their_mean_size": 2.7}, "rev-vdW-DF2 against r²SCAN+rVV10": {"on_each_member's_sign": {"agree": 2, "disagree": 0}, "on_each_pair's_order": {"agree": 1, "disagree": 0}, "mean_difference": 0.055, "mean_absolute_difference_as_percent_of_the_mean_size": 5.0, "mean_absolute_difference_in_changes_between_members_as_percent_of_their_mean_size": 2.7}, "ωB97M-V against r²SCAN+rVV10": {"on_each_member's_sign": {"agree": 2, "disagree": 0}, "on_each_pair's_order": {"agree": 1, "disagree": 0}, "mean_difference": 0.265, "mean_absolute_difference_as_percent_of_the_mean_size": 23.9, "mean_absolute_difference_in_changes_between_members_as_percent_of_their_mean_size": 2.7}, "CCSD(T) on a cluster against r²SCAN+rVV10": {"on_each_member's_sign": {"agree": 2, "disagree": 0}, "on_each_pair's_order": {"agree": 1, "disagree": 0}, "mean_difference": 0.335, "mean_absolute_difference_as_percent_of_the_mean_size": 30.2, "mean_absolute_difference_in_changes_between_members_as_percent_of_their_mean_size": 0.9}, "RPBE against r²SCAN+rVV10": {"on_each_member's_sign": {"agree": 2, "disagree": 0}, "on_each_pair's_order": {"agree": 1, "disagree": 0}, "mean_difference": 0.57, "mean_absolute_difference_as_percent_of_the_mean_size": 51.4, "mean_absolute_difference_in_changes_between_members_as_percent_of_their_mean_size": 25.0}}}, {"quantity": "the adsorption energy, in eV", "methods_and_checks": ["Plane-wave PAW DFT on slabs in the DFT code, with no zero-point terms. A learned potential proposed the structures, r²SCAN+rVV10 converged them, and any other method is a single point on those. This sort of step missed our check against measurements. Against 4 measured apparent activation energies, of silanes with silica's OH and of water with Al–CH₃, with zero-point terms added, r²SCAN+rVV10 was off by 0.27 eV on average (31% of their mean size), and too low in 2. On the same structures the error was 0.26 eV (30%) in HSE06-D3(BJ), 0.28 eV (33%) in rev-vdW-DF2, 0.48 eV (56%) in RPBE. Of 5 differences over 0.3 eV between those cases, r²SCAN+rVV10 had the right sign in 3, and was off by 0.45 eV (55%) on average. One reference was measured in supercritical CO₂, and one is our slope through two measured rates. No barrier of a metal precursor, or on a nitride, was checked. As a rough test of energies, one molecule's ligand exchanges in r²SCAN+rVV10 released this share of a whole cycle's measured heat, which includes the film's condensation: 72% for Al₂O₃. RPBE has no dispersion term, so can put a state that dispersion binds, as it does a large adsorbed molecule, far too high. The methods' agreement is therefore also counted without it. A value “on a cluster” is a hybrid's on the slab, corrected to the named method on a cluster that is cut from it, and so isn't independent of that hybrid's."], "members": [{"member": "OMe", "note": "Its own record lists a doubt.", "r²SCAN+rVV10": -0.75, "CCSD(T) on a cluster": -0.66, "HSE06-D3(BJ)": -0.71, "rev-vdW-DF2": -0.69, "RPBE": -0.33, "ωB97M-V": -0.66}, {"member": "nPr", "note": "Its own record lists a doubt.", "r²SCAN+rVV10": -0.75, "CCSD(T) on a cluster": -0.66, "HSE06-D3(BJ)": -0.71, "rev-vdW-DF2": -0.69, "RPBE": -0.32, "ωB97M-V": -0.66}], "agreement": {"margin": 0.03, "all methods but CCSD(T) on a cluster and RPBE": {"on_each_member's_sign": {"agree": 2, "disagree": 0}, "on_each_pair's_order": {"agree": 0, "disagree": 0, "too_close_to_tell": 1}}, "all methods": {"on_each_member's_sign": {"agree": 2, "disagree": 0}, "on_each_pair's_order": {"agree": 0, "disagree": 0, "too_close_to_tell": 1}}, "HSE06-D3(BJ) against r²SCAN+rVV10": {"on_each_member's_sign": {"agree": 2, "disagree": 0}, "on_each_pair's_order": {"agree": 0, "disagree": 0, "too_close_to_tell": 1}, "mean_difference": 0.04, "mean_absolute_difference_as_percent_of_the_mean_size": 5.3, "mean_absolute_difference_in_changes_between_members_as_percent_of_their_mean_size": null}, "rev-vdW-DF2 against r²SCAN+rVV10": {"on_each_member's_sign": {"agree": 2, "disagree": 0}, "on_each_pair's_order": {"agree": 0, "disagree": 0, "too_close_to_tell": 1}, "mean_difference": 0.06, "mean_absolute_difference_as_percent_of_the_mean_size": 8.0, "mean_absolute_difference_in_changes_between_members_as_percent_of_their_mean_size": null}, "ωB97M-V against r²SCAN+rVV10": {"on_each_member's_sign": {"agree": 2, "disagree": 0}, "on_each_pair's_order": {"agree": 0, "disagree": 0, "too_close_to_tell": 1}, "mean_difference": 0.09, "mean_absolute_difference_as_percent_of_the_mean_size": 12.0, "mean_absolute_difference_in_changes_between_members_as_percent_of_their_mean_size": null}, "CCSD(T) on a cluster against r²SCAN+rVV10": {"on_each_member's_sign": {"agree": 2, "disagree": 0}, "on_each_pair's_order": {"agree": 0, "disagree": 0, "too_close_to_tell": 1}, "mean_difference": 0.09, "mean_absolute_difference_as_percent_of_the_mean_size": 12.0, "mean_absolute_difference_in_changes_between_members_as_percent_of_their_mean_size": null}, "RPBE against r²SCAN+rVV10": {"on_each_member's_sign": {"agree": 2, "disagree": 0}, "on_each_pair's_order": {"agree": 0, "disagree": 0, "too_close_to_tell": 1}, "mean_difference": 0.425, "mean_absolute_difference_as_percent_of_the_mean_size": 56.7, "mean_absolute_difference_in_changes_between_members_as_percent_of_their_mean_size": null}}}, {"quantity": "the reaction energy, in eV", "methods_and_checks": ["Plane-wave PAW DFT on slabs in the DFT code, with no zero-point terms. A learned potential proposed the structures, r²SCAN+rVV10 converged them, and any other method is a single point on those. This sort of step missed our check against measurements. Against 4 measured apparent activation energies, of silanes with silica's OH and of water with Al–CH₃, with zero-point terms added, r²SCAN+rVV10 was off by 0.27 eV on average (31% of their mean size), and too low in 2. On the same structures the error was 0.26 eV (30%) in HSE06-D3(BJ), 0.28 eV (33%) in rev-vdW-DF2, 0.48 eV (56%) in RPBE. Of 5 differences over 0.3 eV between those cases, r²SCAN+rVV10 had the right sign in 3, and was off by 0.45 eV (55%) on average. One reference was measured in supercritical CO₂, and one is our slope through two measured rates. No barrier of a metal precursor, or on a nitride, was checked. As a rough test of energies, one molecule's ligand exchanges in r²SCAN+rVV10 released this share of a whole cycle's measured heat, which includes the film's condensation: 72% for Al₂O₃. RPBE has no dispersion term, so can put a state that dispersion binds, as it does a large adsorbed molecule, far too high. The methods' agreement is therefore also counted without it. A value “on a cluster” is a hybrid's on the slab, corrected to the named method on a cluster that is cut from it, and so isn't independent of that hybrid's."], "members": [{"member": "OMe", "note": "Its own record lists a doubt.", "r²SCAN+rVV10": -0.04, "HSE06-D3(BJ)": -0.03, "rev-vdW-DF2": -0.02, "RPBE": -0.16, "ωB97M-V": -0.02}, {"member": "nPr", "note": "Its own record lists a doubt.", "r²SCAN+rVV10": -1.15, "HSE06-D3(BJ)": -1.04, "rev-vdW-DF2": -1.04, "RPBE": -1.41, "ωB97M-V": -1.07}], "agreement": {"margin": 0.03, "all methods but RPBE": {"on_each_member's_sign": {"agree": 1, "disagree": 0, "too_close_to_tell": 1}, "on_each_pair's_order": {"agree": 1, "disagree": 0}}, "all methods": {"on_each_member's_sign": {"agree": 1, "disagree": 0, "too_close_to_tell": 1}, "on_each_pair's_order": {"agree": 1, "disagree": 0}}, "HSE06-D3(BJ) against r²SCAN+rVV10": {"on_each_member's_sign": {"agree": 1, "disagree": 0, "too_close_to_tell": 1}, "on_each_pair's_order": {"agree": 1, "disagree": 0}, "mean_difference": 0.06, "mean_absolute_difference_as_percent_of_the_mean_size": 10.1, "mean_absolute_difference_in_changes_between_members_as_percent_of_their_mean_size": 9.0}, "rev-vdW-DF2 against r²SCAN+rVV10": {"on_each_member's_sign": {"agree": 1, "disagree": 0, "too_close_to_tell": 1}, "on_each_pair's_order": {"agree": 1, "disagree": 0}, "mean_difference": 0.065, "mean_absolute_difference_as_percent_of_the_mean_size": 10.9, "mean_absolute_difference_in_changes_between_members_as_percent_of_their_mean_size": 8.1}, "ωB97M-V against r²SCAN+rVV10": {"on_each_member's_sign": {"agree": 1, "disagree": 0, "too_close_to_tell": 1}, "on_each_pair's_order": {"agree": 1, "disagree": 0}, "mean_difference": 0.05, "mean_absolute_difference_as_percent_of_the_mean_size": 8.4, "mean_absolute_difference_in_changes_between_members_as_percent_of_their_mean_size": 5.4}, "RPBE against r²SCAN+rVV10": {"on_each_member's_sign": {"agree": 2, "disagree": 0}, "on_each_pair's_order": {"agree": 1, "disagree": 0}, "mean_difference": -0.19, "mean_absolute_difference_as_percent_of_the_mean_size": 31.9, "mean_absolute_difference_in_changes_between_members_as_percent_of_their_mean_size": 12.6}}}]}